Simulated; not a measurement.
{"formula": "ZnIn2SnP4", "space_group": "I-42m", "property": "point defect", "of": {"defect": "Li on Zn's site"}, "method": {"name": "r²SCAN supercell at one k-point, searched from several starting structures in PBEsol, corrected for its size, and set against HSE06's band edges", "program": "VASP 6.6.1, with our DFT code for the band edges and the permittivity, and pydefect 0.10.1 for the correction", "known_error": "Twenty-four acceptors' levels were 0.26 eV from measured ones on average, and mostly too deep; formation energies were 0.5 eV off for Schottky and Frenkel pairs, nearly all in halides, and a like calculation of neutral oxygen vacancies was 0.8 eV off."}, "notes": ["Only the nearest neighbours are listed, so longer bonds may be left out."], "caution": "Some of these results are doubtful; see the notes after them.", "structure": {"cell": {"a": 5.775, "c": 11.587}, "sites": [["Zn", "2a", 0, 0, 0], ["In", "4d", 0, 0.5, 0.25], ["Sn", "2b", 0, 0, 0.5], ["P", "8i", 0.2401, 0.2401, 0.1189]], "relaxed_in": "r²SCAN", "starting_structure": "a calculated one, made by putting other elements into a structure from the Materials Project or the Crystallography Open Database and relaxing it with the learned potential PET-OMat"}, "values": {"host_band_gap_eV": 1.46, "stable_charges": [0, -1], "transition_levels": [{"charges": "0/-1", "above_valence_band_eV": 0.03, "below_conduction_band_eV": 1.42, "kind": "shallow acceptor"}], "formation_energy_with_fermi_level_at_valence_band_top_eV": {"0": 1.2, "-1": 1.24}, "formation_energy_with_fermi_level_in_mid_gap_eV": 0.51, "growth_for_these_energies": {"favours_the_defect": "most", "chemical_potentials_from_elements_at_0_K_eV": {"Li": -1.12, "Zn": -0.8}, "in_equilibrium_with": ["the phases into which the crystal would decompose, in its place", "elemental Sn", "solid ZnSnP₂ from the Materials Project", "solid LiP₂ (structure by analogy)"]}}, "ground_state": {"method": "r²SCAN", "program": "our DFT code", "energy_above_hull_meV_per_atom": 8, "magnetic_order": "none"}, "notes_on_the_results": {"notes": ["Charges from +3 to −1 were calculated, in a supercell of 48 atoms whose images lie 10.8 Å apart. There, at one mean-value k-point, away from Γ, VASP relaxed 18 defect structures with PBEsol, and then, with r²SCAN, the best at each charge that the defect held. A relaxation stops, often at its first step in the second functional, once it is predicted to gain under 4 meV more in the first or 8 meV in the second, and that gain is counted. One that runs out of steps may have up to 50 meV left. The size correction (after Kumagai and Oba) uses a static permittivity of 12.8.", "Aligned by the mean electrostatic potential, HSE06's valence-band top lies 0.26 eV below r²SCAN's, and its conduction-band bottom 0.12 eV above r²SCAN's, whose gap is 1.08 eV with the supercell's settings. These values leave out spin–orbit coupling, which narrows the ground state's gap by 0.03 eV. Unless it is said below, a deep level stays put while those edges move, so its depth changes by that edge's shift.", "The level (0/−1) is shallow: no deeper state of its hole was found by a search that began in PBEsol, and a hydrogen-like model with a calculated band mass of 0.41 free-electron masses binds it by roughly 0.034 eV.", "At a charge of −1, it has 4 P at 2.42 Å, where Zn had 4 P at 2.40 Å.", "These energies put the crystal 8 meV per atom above its competing phases of other formulas, which is within the functional's error, so it is taken as level with them, which narrows the chemical potentials' range or fixes them.", "These further numbers aren't settled. A state at a charge of 0 isn't counted, since some of the charge is in a band. If it is counted, then by r²SCAN's own states, at +3, +2, +1, 0 and −1, (0/−1) lies 0.21 eV inside the valence band. A carrier in a wide orbital is counted from its band edge there, and moves with it from r²SCAN to HSE06. The energy of so spread a hole depends on the cell. At its one k-point, the perfect crystal's highest filled level lies 0.44 eV below the valence-band top.", "With the Fermi level at the valence-band top, the formation energy is 2.80 eV at a charge of +3, 2.65 eV at +2 and 2.23 eV at +1. By these runs those charges are never stable, and in a larger cell the defect may not keep them.", "With the Fermi level less than 0.22 eV below the conduction-band bottom its energy is below zero, so it would form until it had pushed the Fermi level back.", "The remaining notes are on the crystal's structure and ground state.", "At its size, the gap in r²SCAN is typically 20 to 40% too narrow, by our tests, and can be under half the real one."]}, "run_times": {"this_property": ["Our DFT code, r²SCAN single point (8 atoms, 75 k-points): 7 s on 4 vCPUs (AMD EPYC).", "Our DFT code, HSE06 single point with band energies (8 atoms, 75 k-points, bands at 3 k-points): 55 s on 16 vCPUs (AMD EPYC).", "Our DFT code, r²SCAN single point with band energies (8 atoms, 5×5×5 k-mesh, bands at 4 k-points): 8 s on 4 vCPUs (AMD EPYC).", "Our DFT code, r²SCAN DFPT Γ-point phonons, permittivity and Born charges with their ground state (8 atoms, 147 k-points, 8×8×8 k-mesh for the density and further k-points of its own for the field's response): 92 s on 16 vCPUs (AMD EPYC).", "pydefect, finite-size charge corrections, 19 runs: 2 to 3 s each on 4 vCPUs (AMD EPYC), summing to 51 s.", "Its runs, timed or not, include those on the perfect crystal, and any on an element, but not those behind its hull of competing phases."]}}